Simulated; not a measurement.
{"formula": "Yb2Pd6In13", "space_group": "C2/m", "property": "Bader charges", "method": {"name": "r²SCAN, with Bader's analysis of the density", "program": "our DFT code", "known_error": "In our tests on over 100 crystals, our DFT code's and VASP's mean charges of an element differed by 0.01 e in the median, and by about 0.3 e at most, in perchlorates, where our DFT code's match a calculation with all the electrons."}, "notes": ["Sites are numbered by element in the order of the structure's list, and are given only where an element's atoms differ by 0.05 e or more.", "A Bader charge is not an oxidation state: in a salt it's usually smaller, and in an alloy it also counts how the atoms share the space.", "Our own script averages the atoms' charges, and gives any maximum of the density on a bond between two like atoms of a non-metal or metalloid to those atoms.", "Electrons between the atoms, as in an electride, count as an atom's unless the density has a maximum there.", "The values leave out spin–orbit coupling.", "The remaining notes are on the crystal's structure and ground state.", "r²SCAN binds trivalent Yb too weakly, by about 0.6 eV for each Yb atom beyond its usual error, and divalent YbCl₂ by 0.4, in our tests against measurement. It also puts Yb's filled 4f levels too high, which narrows the gap of a compound of divalent Yb or closes it."], "caution": "The crystal's structure or ground state is in some doubt; see the notes after the results.", "structure": {"cell": {"a": 16.915, "b": 4.387, "c": 13.451, "beta": 118.73}, "sites": [["Yb", "4i", 0.1773, 0, 0.2715], ["Pd", "4i", 0.1156, 0, 0.9176], ["Pd", "4i", 0.181, 0, 0.7361], ["Pd", "4i", 0.3869, 0, 0.5953], ["In", "2a", 0, 0, 0], ["In", "4i", 0.0012, 0, 0.6722], ["In", "4i", 0.2021, 0, 0.54], ["In", "4i", 0.2987, 0, 0.1235], ["In", "4i", 0.3473, 0, 0.9238], ["In", "4i", 0.4069, 0, 0.4016], ["In", "4i", 0.4882, 0, 0.8274]], "relaxed_in": "r²SCAN", "starting_structure": "a measured one from the Crystallography Open Database"}, "values": {"mean_charges_e": {"Yb": 1.37, "Pd": -0.9, "In": 0.21}, "charges_of_unlike_sites_e": {"Pd1": -0.79, "Pd2": -0.93, "Pd3": -0.98, "In1": 0.04, "In2": 0.34, "In3": 0.16, "In4": 0.4, "In5": 0.07, "In6": 0.28, "In7": 0.07}, "mean_basin_volumes_Å3": {"Yb": 17.2, "Pd": 21.2, "In": 21.2}}, "ground_state": {"method": "r²SCAN", "program": "our DFT code", "energy_above_hull_meV_per_atom": 10, "magnetic_order": "none"}, "notes_on_the_results": {"notes": ["The remaining notes are on the crystal's structure and ground state.", "Spin–orbit coupling takes the ground state's density of states at the Fermi level from 0.34 to 0.58 per eV per atom. So large a change may come from a sharp peak, and is then unreliable."]}, "run_times": {"this_property": ["Our DFT code, r²SCAN single point with Bader charges (21 atoms, 225 k-points): 77 s on 16 vCPUs (AMD EPYC)."]}}